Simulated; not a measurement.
{"formula": "TlAcNb2O7", "space_group": "P4/mmm", "property": "relaxed structure and formation energy", "method": {"name": "r²SCAN", "program": "our DFT code", "known_error": "On oxides and halides in our tests, it missed measured formation enthalpies by 0.07 eV per atom and volumes by 1% on average."}, "notes": ["A learned potential took the relaxation's first steps, and DFT finished it. No distortion of lower symmetry was looked for, except any that an order of spins or orbitals brings, so the crystal may be unstable against one.", "The values with spin–orbit coupling rest on a further run, with no atom moved. All the others leave it out. In our tests on six compounds, our DFT code and VASP differed by 0.01 eV per atom on average in the coupling's effect on the formation energy.", "The hull is built from a list of measured and predicted phases of these elements, in the same method. Most of those were relaxed by a learned potential and then loosely by DFT, which in a few left the potential's cell as it was.", "In our tests the cohesive energies of 22 transition metals missed by 0.4 eV per atom on average, and a compound carries its elements' errors in proportion.", "Without spin–orbit coupling, which lowers free atoms of Tl, Pb, Bi and Po, the cohesive energy is too high.", "A label such as O1 counts that element's sites, in the structure's order.", "The formation energy is relative to hcp Tl, fcc Ac, bcc Nb and O₂ molecules.", "Our list of phases has no other structure of this formula, so none was compared.", "Actinium has no stable isotope, so this crystal is radioactive.", "The gap in r²SCAN is typically 20 to 30% too narrow, by our tests.", "With spin–orbit coupling a gap in r²SCAN is usually too narrow, so it needn't be nearer the real one than the gap without."], "structure": {"cell": {"a": 3.895, "c": 11.245}, "sites": [["Tl", "1a", 0, 0, 0], ["Ac", "1b", 0, 0, 0.5], ["Nb", "2h", 0.5, 0.5, 0.2891], ["O", "1d", 0.5, 0.5, 0.5], ["O", "2h", 0.5, 0.5, 0.1316], ["O", "4i", 0, 0.5, 0.3268]], "relaxed_in": "r²SCAN", "before_relaxation": {"source": "a calculated one from the Alexandria database", "space_group": "P4/mmm", "cell": {"a": 3.942, "c": 11.455}, "sites": [["Tl", "1a", 0, 0, 0], ["Ac", "1b", 0, 0, 0.5], ["Nb", "2h", 0.5, 0.5, 0.2919], ["O", "1d", 0.5, 0.5, 0.5], ["O", "2h", 0.5, 0.5, 0.1342], ["O", "4i", 0, 0.5, 0.3298]]}}, "values": {"formation_energy_eV_per_atom": -2.899, "energy_above_hull_meV_per_atom": 25, "cohesive_energy_eV_per_atom": 6.39, "band_gap_eV": 2.07, "gap_is_direct": false, "least_direct_gap_eV": 2.3, "density_g_per_cm3": 7.1, "volume_Å3_per_atom": 15.51, "magnetic_order": "none", "formation_energy_with_spin_orbit_eV_per_atom": -2.878, "band_gap_with_spin_orbit_eV": 1.96, "least_direct_gap_with_spin_orbit_eV": 2.18, "dimensions_of_bonding": 3, "is_polar": false, "nearest_neighbours_Å": {"Nb–O": 1.77, "Ac–O": 2.75, "Tl–O": 3.13}, "neighbours": {"Tl": "8 O at 3.13 Å [distorted TlO₈ cube]", "Ac": "12 O at 2.75 Å [AcO₁₂ cuboctahedron]", "Nb": "6 O (1 at 1.77, 4 at 1.99 and 1 at 2.37 Å) [NbO₆ octahedron, uneven bonds, angles 78 to 102°]", "O1": "2 Nb at 2.37 Å (180° apart) and 4 Ac at 2.75 Å", "O2": "1 Nb at 1.77 Å and 4 Tl at 3.13 Å", "O3": "2 Nb at 1.99 Å (155° apart) and 2 Ac at 2.75 Å"}, "shortest_distances_of_other_pairs_Å": {"Ac–Nb": 3.63, "Tl–Tl": 3.89, "Ac–Ac": 3.89, "Nb–Nb": 3.89}, "lowest_mixture_of_other_formulas": [{"formula": "AcNbO4", "space_group": "I4_1/a", "share_of_atoms": 0.545, "formation_energy_eV_per_atom": -3.424, "structure_is_by_analogy": true}, {"formula": "TlNbO3", "space_group": "Cc", "share_of_atoms": 0.455, "formation_energy_eV_per_atom": -2.325, "structure_is_from": "the Materials Project"}], "energy_above_that_mixture_meV_per_atom": 25}, "notes_on_the_results": {"notes": ["Through its 8 O, Tl shares faces with 4 Tl, edges with 4 Tl, and corners with 8 Nb. Through its 12 O, Ac shares faces with 4 Ac and 8 Nb, and corners with 4 Ac. Through its 6 O, Nb shares faces with 4 Ac, and corners with 4 Tl and 5 Nb (Nb–O–Nb 155 to 180°).", "No moments survive from a start with parallel spins.", "The band gap is indirect, from A to Z. The least direct gap lies at Z."]}, "run_times": {"relaxation_and_ground_state": ["The learned potential PET-MAD, first guess at the structure, which DFT may not use (11 atoms): 11 s on 4 vCPUs (AMD EPYC).", "Our DFT code, r²SCAN single point, 2 runs (11 atoms): 10 s (32 k-points) and 30 s (50 k-points, spin-polarised) on 4 vCPUs (Intel Xeon).", "Our DFT code, r²SCAN relaxation (11 atoms, 50 k-points, 8 steps): 77 s on 4 vCPUs (Intel Xeon).", "Our DFT code, r²SCAN relaxation (11 atoms, 256 k-points, 2 steps): 12 s on 16 vCPUs (Intel Xeon).", "Our DFT code, r²SCAN single point with band energies, 3 runs (11 atoms, 50 k-points): from 14 s (bands at 19 k-points) to 27 s (bands at 61 k-points) on 4 vCPUs (Intel Xeon), summing to 55 s.", "Our DFT code, r²SCAN+SOC single point with band energies (11 atoms, 32 k-points, bands at 11 k-points): 97 s on 4 vCPUs (Intel Xeon).", "Our DFT code, r²SCAN+SOC single point with band energies (11 atoms, 32 k-points, with a search for the band edges over many further k-points): 65 s on 16 vCPUs (Intel Xeon).", "Together these used 39 vCPU-minutes."]}}